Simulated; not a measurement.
{"title": "Selective deposition: binding and first reactions of Ru(acac)₂(CO)₂ [bis(acetylacetonato)dicarbonylruthenium] on hydroxylated monoclinic ZrO₂(-111), with 4.5 bridging OH per nm²", "notation": "A star marks what is bound to the surface. acac is acetylacetonato and CO is carbonyl.", "series": [{"series": "Selective deposition: Ru(acac)₂(CO)₂ [bis(acetylacetonato)dicarbonylruthenium] on each surface", "what_changes": "the surface"}, {"series": "Selective deposition: each precursor on hydroxylated monoclinic ZrO₂(-111), with 4.5 bridging OH per nm²", "what_changes": "the precursor"}], "method": {"slab": "The slab was cut from the bulk crystal, with 3 trilayers, of which the lowest is held. Water was split on it, at places that were sought with the learned potential PET-MAD and ranked in r²SCAN+rVV10. Its back has the same ending, which is held too. For this record DFT relaxed all but the 45 held atoms of the slab's 126 (Zr₃₆H₁₂O₇₈), in a periodic cell of 11.97 by 12.18 Å at 114° (1.33 nm²) that is 32.5 Å high.", "dft": "Plane-wave PAW DFT, with a cutoff of 540 eV (around which the plane waves fade out), the Γ point alone, Gaussian smearing of 0.01 eV and a dipole correction. Each gas is one molecule in a box, at the same cutoff. Structures were converged on r²SCAN+rVV10's own forces, to 0.03 eV/Å unless a doubt says otherwise, by our optimiser, in which a learned potential only chooses the next point. Each energy is then a single point with a search for lower electronic states, magnetic ones included. The values in HSE06-D3(BJ), optB88-vdW, rev-vdW-DF2 and ωB97M-V are such single points on r²SCAN+rVV10's structures, and not those methods' own minima or saddles.", "search_for_poses": "Poses of the whole molecule were proposed by the learned potential PET-MAD-S 1.6.0 and another learned potential, from 240 starts and by brief heating. DFT relaxed 7 of the lowest. The bound state is the lowest that stayed whole, of those and of the reactions' own starts, and a lower one may exist.", "search_for_reactions": "The sorts of reaction were chosen by rule, from the molecule's groups and the face's sites. Each was searched with the potential PET-MAD (PET-MAD-S 1.6, learned from r²SCAN without spin), with D3(BJ) added, from many docked starts at a few sites of each kind and from the lowest poses, by climbing from half-made bonds and by driving them. A second search with a learned potential proposed further paths. DFT followed the likeliest paths of the likeliest sorts, going by their tops and by how firmly their products are held. A product is its own path's, where one was joined, and a lower one may lie at another site. A saddle has a negative curvature in DFT, and was followed down on both sides. No barrier was searched for between the gas, the bound state and a path's own start. A lower path, or another reaction altogether, may exist.", "warnings": "The optimiser's points go through the program's interface for dynamics, which can warn of a trajectory's energy whenever the search jumps to an unrelated structure. A real change of electronic state at a given structure shows against its single point, and is then listed as a doubt.", "states": "All of these are r²SCAN+rVV10's, unless a key names another method. An atom's number is its place in the cell, and a bonded neighbour is any atom within about 1.3 times the sum of the covalent radii, which at a saddle can be a mere contact. Energies count from the surface before the step, with any arriving gas far away. An imaginary wavenumber is from DFT's curvature along a direction that the optimiser's model gave, so its size is a lower limit. A slab's gap and edges are those of the whole thin slab at its k-points, surface states and underside included, so they aren't the material's own. Where a molecule has no bound empty level, its LUMO is a state of its box. The dipole is the whole cell's, and is positive where its positive end is on top. Lists of vibrations hold the other atoms still, and so can give a smaller imaginary one. Positions are those of the molecule and the atoms that hold it, with the vacuum along +z."}, "known_errors": ["This method's transition states missed our check against measurements: r²SCAN+rVV10 put 18 of 19, mostly of small molecules on silicon and metals, lower against the gas than experiments do, and was off by 0.38 eV on average (76% of their mean size, or 3.7 decades in a rate at 250 °C), and rev-vdW-DF2 by 0.30 eV (59%). A second check judged r²SCAN+rVV10's mean errors by pass marks that we fixed beforehand. Its measurements are mostly of small molecules, and its desorptions mostly of weakly bound ones, near 200 K. The 55 free-energy barriers to desorption from metals were 22% off, mostly too high, which passes, but is no better than guessing one value for all (rev-vdW-DF2 was 30% off, mostly too low, and misses). Without Au and Ag r²SCAN+rVV10's error is 32%, which would miss. The 31 on bare oxides and graphite were 18% off, which passes (rev-vdW-DF2 was 29% off, and misses). The 20 prefactors of desorption were 1.5 decades off, mostly too high, which only just passes, but is no better than guessing one value for all. The 16 free-energy barriers to a first reaction on metals were 26% off, mostly too low, which misses (rev-vdW-DF2 was 26% off, mostly too low, and misses). The 14 free-energy barriers to a layer's decomposition on metals were 51% off, mostly too high, which misses, and is no better than guessing one value for all (rev-vdW-DF2 was 50% off, and misses). The worst was four times too high, in a perfect layer that left its fragments no free site, and 3 more layers gave no value. The 10 chances that a precursor reacts at a collision were 4.2 decades off, too high in 8, which misses, and is no better than guessing one value for all (rev-vdW-DF2 was 4.0 decades off, too high in 8, and misses). About half of those references are our estimates from the dose that saturates a face, whereas the calculation is for its best site. The 12 chances that H₂ or CH₄ reacts at a collision with a metal were 1.6 decades off, too high in 12, which passes (rev-vdW-DF2 was 1.0 decades off, too high in 10, and passes). The 43 full layers' densities were 27% off, which misses. On metals the outcome was right for 42 of 43 molecules that react on heating, and 18 of 27 that leave whole, which misses. Another 5 of its slowest cases hadn't ended. No rate was checked for a precursor of Mo, Ru or Hf, on a native oxide, or for any precursor on a layer.", "In r²SCAN+rVV10, 39 bound states moved by 0.02 eV on average (1% of the binding), and by 0.2 eV at most. The tops of 34 fastest reactions moved by 0.11 eV (11% of the barrier): four were lower by 0.1 to 0.5 eV, and three were higher, the worst by 0.8 and 1.2 eV. Once a slower reaction's top fell by 0.5 eV, which made it the fastest. Both searches share their potentials and their rules for sites, so they can miss the same path.", "Outside the rates, energies are electronic ones, extrapolated to no smearing, with no zero-point, thermal or entropy terms and no spin–orbit coupling. They hold for this slab and coverage, and the slab's size wasn't varied for this case.", "The face is one ideal slab, without steps, defects or impurities other than any that its description names, and it carries one such molecule in each cell.", "These are calculated steps on ideal slabs, and no forecast of whether or where a film grows, even where the methods agree. A rule that we built on such steps called 22 of 50 published cases of selective deposition rightly (44%), where always saying “no selectivity” gets 25."], "doubts": ["Some of these results are doubtful; see the notes after them."], "binding": {"value": {"quantity": "adsorption energy, which is negative where it binds. With its sign turned it's the barrier to desorption, if none lies in the way of adsorption", "eV": {"r²SCAN+rVV10": -2.11, "HSE06-D3(BJ)": -2.32, "optB88-vdW": -2.1, "rev-vdW-DF2": -1.64, "ωB97M-V": -2.26}, "agreement": "The slab's 5 methods with dispersion agree on the sign, and span 0.68 eV, or 32% of r²SCAN+rVV10's value."}, "relaxed_poses_above_the_lowest_in_r²SCAN+rVV10_eV": "0.00, 0.42 (it reacted), 0.74, 0.78, 0.79, 0.90 (it reacted), 0.91 (it reacted). These are the relaxations' own energies, before any search for a lower magnetic state.", "held_by": "2 bonds between its O and the face's Zr, 1 bond between its Ru and the face's O and 2 hydrogen bonds between its O and the face's H", "shortest_distances_Å": {"its O to the face's Zr": 2.32, "its Ru to the face's O": 2.06, "its O to the face's H": 1.79}, "its_most_stretched_bond": "Ru–O, by 90%", "states": {"the surface alone": {"bonded_neighbours_Å": {"Zr100": "O79 1.98, O107 2.05, O94 2.09, O113 2.10, O109 2.22, O89 2.32", "O118": "H126 0.96, Zr98 2.19, Zr105 2.36"}, "bader_charges_e": {"Zr100": 2.64, "O118": -1.26}, "gap_eV": {"r²SCAN+rVV10": 4.43, "HSE06-D3(BJ)": 5.56}, "band_edges_from_the_vacuum_eV": {"r²SCAN+rVV10": {"highest_filled": -6.52, "lowest_empty": -2.09}, "HSE06-D3(BJ)": {"highest_filled": -7.22, "lowest_empty": -1.67}}, "dipole_e_Å": 0.0}, "the free molecule": {"bonded_neighbours_Å": {"Ru127": "C158 1.86, C156 1.86, O144 2.05, O134 2.05, O148 2.06, O130 2.06", "O130": "C129 1.27, Ru127 2.06"}, "bader_charges_e": {"Ru127": 1.44, "O130": -1.18}, "homo_lumo_gap_eV": {"r²SCAN+rVV10": 3.42, "HSE06-D3(BJ)": 4.34}}, "the bound molecule": {"bonded_neighbours_Å": {"Zr100": "O79 2.05, O107 2.06, O94 2.09, O113 2.12, O109 2.22, O89 2.30, O130 2.32", "O118": "H126 0.98, Ru127 2.06, Zr98 2.14", "Ru127": "C156 1.85, C158 1.85, O118 2.06, O134 2.06, O148 2.08, O144 2.08", "O130": "C129 1.27, Zr100 2.32"}, "bader_charges_e": {"Zr100": 2.68, "O118": -1.24, "Ru127": 1.45, "O130": -1.27, "sum over the atoms from the gas": -0.17}, "gap_eV": {"r²SCAN+rVV10": 2.91, "HSE06-D3(BJ)": 3.9}, "dipole_e_Å": 0.47}}, "vibrations": {"method": "r²SCAN+rVV10, harmonic, with imaginary wavenumbers written as negative", "moving_atoms": "C12H15O7Ru", "zero_point_energy_less_the_reactants_eV": 0.05, "wavenumbers_per_cm": [3383, 3182, 3180, 3180, 3137, 3130, 3121, 3096, 3095, 3080, 3054, 3025, 3019, 3016, 2990, 2058, 1970, 1598, 1582, 1555, 1546, 1492, 1477, 1475, 1468, 1466, 1464, 1452, 1451, 1424, 1416, 1384, 1377, 1372, 1370, 1291, 1275, 1224, 1215, 1206, 1052, 1049, 1041, 1038, 1033, 1029, 1025, 1024, 952, 946, 943, 939, 809, 802, 770, 703, 668, 666, 661, 653, 639, 604, 595, 578, 562, 553, 533, 527, 525, 494, 470, 448, 427, 407, 381, 346, 309, 272, 259, 249, 232, 228, 222, 209, 204, 197, 186, 170, 154, 148, 146, 141, 125, 119, 111, 102, 97, 91, 83, 76, 73, 66, 52, 41, 22]}, "positions_Å": "O79 -1.81 -0.83 12.44; O89 -3.88 0.03 13.71; O94 0.22 0.19 14.12; Zr98 1.39 -1.64 14.26; Zr100 -1.75 -0.43 14.46; Zr105 4.40 -0.12 14.74; O107 -2.15 1.57 14.70; O109 -0.53 -2.27 14.68; O113 -3.01 -1.99 15.11; O118 1.53 -0.78 16.22; H126 0.60 -0.60 16.50; Ru127 2.43 -1.16 18.02; C128 -3.26 0.11 17.68; C129 -1.89 -0.48 17.74; O130 -1.17 -0.36 16.70; C131 -1.48 -1.08 18.95; C132 -0.24 -1.65 19.22; C133 0.16 -1.90 20.65; O134 0.57 -1.99 18.29; H135 -3.85 -0.43 16.93; H136 -3.20 1.15 17.36; H137 -3.79 0.05 18.63; H138 -2.18 -1.00 19.78; H139 0.72 -1.04 21.02; H140 -0.71 -2.02 21.29; H141 0.80 -2.78 20.72; C142 5.65 1.66 17.80; C143 4.24 1.17 17.89; O144 4.02 0.00 17.36; C145 3.31 1.97 18.54; C146 1.94 1.70 18.70; C147 1.02 2.83 19.04; O148 1.40 0.57 18.54; H149 6.23 1.06 17.11; H150 5.70 2.71 17.51; H151 6.10 1.59 18.80; H152 3.66 2.95 18.84; H153 0.15 2.45 19.59; H154 1.52 3.61 19.61; H155 0.66 3.26 18.10; C156 3.29 -2.72 17.53; O157 3.87 -3.69 17.29; C158 3.17 -1.35 19.71; O159 3.64 -1.47 20.75"}, "reactions": [{"sort": "scission of its Ru–acac bond", "equation": "Ru(acac)₂(CO)₂ → Ru(acac)(CO)₂* + acac*", "outcome": "DFT joined no sound path from the reactants to the product. A further search near the proposed top found a saddle. The product has a lower form, which a learned potential found and DFT relaxed, and the way to it wasn't calculated. The reaction energy is that form's.", "doubts": ["Some of these results are doubtful; see the notes after them."], "values": [{"quantity": "barrier, from the bound molecule to the highest saddle", "eV": {"r²SCAN+rVV10": 1.43, "HSE06-D3(BJ)": 1.26, "optB88-vdW": 1.39, "rev-vdW-DF2": 1.35, "ωB97M-V": 1.36}, "agreement": "The slab's 5 methods with dispersion span 0.17 eV, or 12% of r²SCAN+rVV10's value."}, {"quantity": "energy of the highest saddle, from the reactants apart", "eV": {"r²SCAN+rVV10": -0.68, "HSE06-D3(BJ)": -1.06, "optB88-vdW": -0.71, "rev-vdW-DF2": -0.29, "ωB97M-V": -0.9}, "agreement": "The slab's 5 methods with dispersion agree on the sign, and span 0.77 eV, or 113% of r²SCAN+rVV10's value."}, {"quantity": "reaction energy with all the products on the surface, from the reactants apart", "eV": {"r²SCAN+rVV10": -2.21, "HSE06-D3(BJ)": -2.48, "optB88-vdW": -2.11, "rev-vdW-DF2": -1.65, "ωB97M-V": -2.42}, "agreement": "The slab's 5 methods with dispersion agree on the sign, and span 0.83 eV, or 38% of r²SCAN+rVV10's value."}], "notes": ["HSE06-D3(BJ)'s values are less sure, since the program warned of the saddle (dispersion reference change)."], "states": [{"state": "the saddle", "lengths_Å": {"Ru127–O119": 2.06, "O148–Zr101": 2.9, "Ru127–O144": 3.54, "Ru127–O148": 3.09}, "imaginary_wavenumber_per_cm": 99, "bonded_neighbours_Å": {"Zr101": "O80 1.99, O106 2.06, O112 2.10, O95 2.10, O110 2.18, O90 2.32", "O119": "H125 0.97, Ru127 2.06, Zr103 2.25", "Ru127": "C156 1.78, C158 1.88, O134 2.03, O119 2.06, O130 2.07", "O144": "C143 1.28, Zr97 2.19", "O148": "C146 1.26"}, "bader_charges_e": {"Zr101": 2.65, "O119": -1.19, "Ru127": 1.35, "O144": -1.28, "O148": -1.25}, "gap_eV": {"r²SCAN+rVV10": 2.79, "HSE06-D3(BJ)": 3.76}, "dipole_e_Å": 0.77}, {"state": "the settled product", "bonded_neighbours_Å": {"Zr100": "O79 2.06, O94 2.07, O113 2.10, O107 2.15, O109 2.21, O89 2.31, O130 2.35", "O119": "H125 0.97, Ru127 2.05, Zr97 2.46", "Ru127": "C156 1.84, C158 1.85, O119 2.05, O144 2.07, O110 2.10, O148 2.15", "O130": "C129 1.27, Zr100 2.35", "O134": "C132 1.25, Zr103 2.23"}, "bader_charges_e": {"Zr100": 2.69, "O119": -1.17, "Ru127": 1.36, "O130": -1.28, "O134": -1.26}, "gap_eV": {"r²SCAN+rVV10": 2.98, "HSE06-D3(BJ)": 4.04}, "dipole_e_Å": 0.52}], "vibrations_at_its_top": {"method": "r²SCAN+rVV10, harmonic, with imaginary wavenumbers written as negative", "moving_atoms": "C12H16O7Ru", "zero_point_energy_less_the_reactants_eV": 0.01, "wavenumbers_per_cm": [3710, 3482, 3185, 3163, 3140, 3138, 3118, 3113, 3109, 3099, 3088, 3076, 3035, 3032, 3013, 3010, 2081, 2017, 1614, 1587, 1554, 1527, 1497, 1489, 1475, 1473, 1468, 1462, 1460, 1450, 1434, 1427, 1382, 1379, 1373, 1355, 1289, 1261, 1220, 1197, 1058, 1046, 1043, 1042, 1037, 1032, 1027, 1024, 1020, 958, 948, 939, 921, 912, 798, 783, 717, 695, 669, 657, 655, 643, 637, 590, 568, 567, 556, 536, 521, 513, 502, 486, 465, 453, 424, 419, 365, 364, 305, 288, 270, 258, 248, 234, 224, 216, 199, 178, 169, 160, 155, 140, 130, 118, 115, 99, 93, 89, 85, 77, 74, 70, 58, 53, 44, 34, 25, -94]}, "positions_Å": {"the settled product": "O80 4.58 2.93 12.47; O90 2.45 3.77 13.70; O95 6.62 3.88 14.41; Zr97 7.76 2.02 14.25; Zr100 10.24 -0.36 14.46; Zr101 4.55 3.33 14.43; Zr103 -1.21 3.61 14.77; Zr105 4.28 -0.24 14.86; O106 4.16 5.29 14.77; O110 5.80 1.59 15.01; O112 3.34 1.71 15.00; O119 7.69 0.88 16.44; H125 8.46 1.06 16.99; Ru127 6.09 2.01 17.04; C128 10.07 -1.01 18.33; C129 10.45 0.31 17.74; O130 11.01 0.27 16.59; C131 10.17 1.49 18.46; C132 10.27 2.86 18.10; C133 10.18 3.85 19.23; O134 10.41 3.34 16.95; H135 10.95 -1.66 18.36; H136 9.34 -1.49 17.66; H137 9.64 -0.93 19.33; H138 9.85 1.32 19.48; H139 10.05 4.85 18.84; H140 9.36 3.60 19.91; H141 11.10 3.81 19.82; C142 2.29 3.99 17.73; C143 3.32 2.92 17.70; O144 4.39 3.20 17.07; C145 3.07 1.69 18.33; C146 3.70 0.49 18.02; C147 3.29 -0.79 18.68; O148 4.68 0.38 17.18; H149 1.52 3.74 16.99; H150 1.79 4.01 18.70; H151 2.72 4.96 17.50; H152 2.21 1.63 18.98; H153 3.27 -1.58 17.93; H154 4.05 -1.04 19.42; H155 2.32 -0.71 19.17; C156 7.12 3.53 17.17; O157 7.71 4.47 17.46; C158 6.35 1.92 18.87; O159 6.55 1.82 20.00"}, "notes_on_the_results": {"doubts": ["Its saddle is that of one stage of the reaction, and wasn't joined to the reactants and the product, so a higher one may lie on the way.", "In the surface after the step the molecule comes within 2.5 Å of its periodic image, so the values are those of a crowded layer."]}}, {"sort": "a reaction in which its C bonds to the face's O", "equation": "Ru(acac)₂(CO)₂ → RuC₁₂H₁₄O₆*, with new covalent bonds", "reacting_bonds": {"where_the_path's_search_began": "as in a pose that reacted while it was relaxed", "bonds_to_form": ["C156–O109"], "bonds_to_break": ["Ru127–O130"], "pairs_that_the_search_drew_together": ["O130–Zr99", "Ru127–O113"]}, "outcome": "Two saddles were found on the path.", "doubts": ["Some of these results are doubtful; see the notes after them."], "values": [{"quantity": "barrier, from the bound molecule to the highest saddle", "eV": {"r²SCAN+rVV10": 2.72, "HSE06-D3(BJ)": 2.67, "optB88-vdW": 2.85, "rev-vdW-DF2": 2.71, "ωB97M-V": 2.76}, "agreement": "The slab's 5 methods with dispersion span 0.18 eV, or 7% of r²SCAN+rVV10's value."}, {"quantity": "energy of the highest saddle, from the reactants apart", "eV": {"r²SCAN+rVV10": 0.61, "HSE06-D3(BJ)": 0.35, "optB88-vdW": 0.75, "rev-vdW-DF2": 1.07, "ωB97M-V": 0.51}, "agreement": "The slab's 5 methods with dispersion agree on the sign, and span 0.72 eV, or 118% of r²SCAN+rVV10's value."}, {"quantity": "reaction energy with all the products on the surface, from the reactants apart", "eV": {"r²SCAN+rVV10": -1.69, "HSE06-D3(BJ)": -1.97, "optB88-vdW": -1.37, "rev-vdW-DF2": -1.02, "ωB97M-V": -1.93}, "agreement": "The slab's 5 methods with dispersion agree on the sign, and span 0.95 eV, or 56% of r²SCAN+rVV10's value."}], "notes": ["Where two minima follow each other on the path, the saddle between them wasn't located. They can differ in conformation or in bonding."], "states": [{"state": "saddle 2", "is": "a saddle", "energy_eV": 0.61, "lengths_Å": {"C156–O109": 1.38, "Ru127–O130": 3.45, "O130–Zr99": 3.52, "Ru127–O113": 2.28}, "imaginary_wavenumber_per_cm": 60, "bonded_neighbours_Å": {"Zr99": "O111 2.02, O90 2.15, O78 2.16, O120 2.18, O106 2.19, O87 2.21, O96 2.21", "O109": "C156 1.38, Zr98 2.31, Zr100 2.33, Zr104 2.38", "O113": "Zr104 2.19, Zr92 2.23, Zr100 2.24, Ru127 2.28", "Ru127": "C158 1.80, C156 1.98, O134 2.06, O148 2.09, O144 2.10, O113 2.28", "O130": "C129 1.25, Zr104 2.49", "C156": "O157 1.25, O109 1.38, Ru127 1.98, Zr100 2.61, Zr98 2.65"}, "bader_charges_e": {"Zr99": 2.66, "O109": -1.26, "O113": -1.31, "Ru127": 1.22, "O130": -1.25, "C156": 1.19, "sum over the atoms from the gas": -0.3}, "gap_eV": {"HSE06-D3(BJ)": 3.88}, "dipole_e_Å": 0.38, "other_bonds_since_the_reactants": "Zr92–O120, Zr98–C156, Zr98–O157, Zr100–C156 and Zr104–O130 formed, and Zr104–O120 parted"}, {"state": "the path's end", "is": "a minimum", "energy_eV": -1.69, "lengths_Å": {"C156–O109": 1.38, "Ru127–O130": 5.16, "O130–Zr99": 2.43, "Ru127–O113": 2.15}, "bonded_neighbours_Å": {"Zr99": "8 O at 2.02 to 2.43", "O109": "C156 1.38, Zr98 2.26, Zr104 2.33, Zr100 2.36", "O113": "Ru127 2.15, Zr100 2.18, Zr92 2.22, Zr104 2.23", "Ru127": "C158 1.82, C156 1.97, O144 2.05, O134 2.10, O148 2.13, O113 2.15", "O130": "C129 1.26, Zr99 2.43"}, "bader_charges_e": {"Zr99": 2.69, "O109": -1.28, "O113": -1.31, "Ru127": 1.24, "O130": -1.25, "C156": 1.21, "sum over the atoms from the gas": -0.32}, "gap_eV": {"r²SCAN+rVV10": 2.89, "HSE06-D3(BJ)": 3.89}, "dipole_e_Å": 0.37, "other_bonds_since_the_reactants": "Zr92–O120, Zr98–C156, Zr98–O157, Zr100–O144, Zr104–O134 and Zr104–C156 formed, and Zr104–O120 parted"}], "notes_on_the_results": {"doubts": ["At saddle 2 none of the step's own bonds is clearly forming or breaking: each is either well beyond a bond's length or little changed by the unstable mode, in which H136 moves most. So it's either a very loose saddle or that of another motion on the way, such as a group's turning. Values that rest on it are this path's, and a better path may lie lower."]}}, {"sort": "loss of its CO to the gas", "equation": "Ru(acac)₂(CO)₂ → Ru(acac)₂(CO)* + CO", "reacting_bonds": {"where_the_path's_search_began": "at an OH bonded to two Zr", "bonds_to_form": ["Ru127–O118"], "bonds_to_break": ["Ru127–C158"]}, "outcome": "One saddle was found on the path. The product has a lower form, which a learned potential found and DFT relaxed, and the way to it wasn't calculated.", "values": [{"quantity": "barrier, from the bound molecule to the highest saddle", "eV": {"HSE06-D3(BJ)": 2.66, "optB88-vdW": 2.65, "rev-vdW-DF2": 2.63, "ωB97M-V": 2.5}}, {"quantity": "energy of the highest saddle, from the reactants apart", "eV": {"r²SCAN+rVV10": 0.69, "HSE06-D3(BJ)": 0.33, "optB88-vdW": 0.55, "rev-vdW-DF2": 0.99, "ωB97M-V": 0.25}, "agreement": "The slab's 5 methods with dispersion agree on the sign, and span 0.74 eV, or 107% of r²SCAN+rVV10's value."}, {"quantity": "reaction energy with all the products on the surface, from the reactants apart", "eV": {"r²SCAN+rVV10": -0.74, "HSE06-D3(BJ)": -1.03, "optB88-vdW": -0.81, "rev-vdW-DF2": -0.33, "ωB97M-V": -1.2}, "agreement": "The slab's 5 methods with dispersion agree on the sign, and span 0.87 eV, or 118% of r²SCAN+rVV10's value."}, {"quantity": "reaction energy with the by-product in the gas, from the reactants apart", "eV": {"r²SCAN+rVV10": -0.14, "HSE06-D3(BJ)": -0.47, "optB88-vdW": -0.2, "rev-vdW-DF2": 0.19, "ωB97M-V": -0.63}, "agreement": "The slab's 5 methods with dispersion disagree on the sign, and span 0.82 eV, or 586% of r²SCAN+rVV10's value."}, {"quantity": "the same, with the product in its settled form", "eV": {"r²SCAN+rVV10": -0.37, "HSE06-D3(BJ)": -0.85, "optB88-vdW": -0.47, "rev-vdW-DF2": -0.04, "ωB97M-V": -1.06}, "agreement": "The slab's 5 methods with dispersion agree on the sign, and span 1.02 eV, or 276% of r²SCAN+rVV10's value."}, {"quantity": "desorption energy of the by-product, which includes the surface's relaxation afterwards, with no barrier searched for", "eV": {"r²SCAN+rVV10": 0.6, "HSE06-D3(BJ)": 0.56, "optB88-vdW": 0.61, "rev-vdW-DF2": 0.52, "ωB97M-V": 0.57}, "agreement": "The slab's 5 methods with dispersion agree on the sign, and span 0.09 eV, or 15% of r²SCAN+rVV10's value."}], "notes": ["HSE06-D3(BJ)'s values are less sure, since the program warned of the saddle (dispersion reference change)."], "states": [{"state": "the saddle", "is": "a saddle", "energy_eV": 0.69, "lengths_Å": {"Ru127–O118": 2.94, "Ru127–C158": 2.82}, "angles_deg": {"C158–Ru127–O118": 59}, "imaginary_wavenumber_per_cm": 85, "bonded_neighbours_Å": {"O118": "H126 0.96, Zr98 2.24, Zr105 2.38", "Ru127": "C156 1.80, O130 1.98, O144 2.04, O134 2.06, O148 2.07", "C158": "O159 1.13"}, "bader_charges_e": {"O118": -1.26, "Ru127": 1.42, "C158": 1.19}, "gap_eV": {"r²SCAN+rVV10": 2.17, "HSE06-D3(BJ)": 3.57}, "dipole_e_Å": 0.63, "other_bonds_since_the_reactants": "Zr100–O157 formed"}, {"state": "the path's end", "is": "a minimum", "energy_eV": -0.74, "lengths_Å": {"Ru127–O118": 2.11, "Ru127–C158": 4.47}, "bonded_neighbours_Å": {"O118": "H126 0.97, Ru127 2.11, Zr98 2.31, Zr105 2.45", "Ru127": "C156 1.80, O130 2.02, O144 2.06, O134 2.07, O148 2.07, O118 2.11", "C158": "O159 1.12, Zr102 2.60"}, "bader_charges_e": {"O118": -1.23, "Ru127": 1.45, "C158": 1.18}, "gap_eV": {"r²SCAN+rVV10": 2.51, "HSE06-D3(BJ)": 3.82}, "dipole_e_Å": 0.35, "other_bonds_since_the_reactants": "Zr100–O157 and Zr102–C158 formed"}, {"state": "the surface after the step", "is": "a minimum", "lengths_Å": {"Ru127–O118": 2.11}, "bonded_neighbours_Å": {"O118": "H126 0.97, Ru127 2.11, Zr98 2.29, Zr105 2.45", "Ru127": "C156 1.79, O130 2.02, O144 2.06, O134 2.07, O148 2.07, O118 2.11"}, "bader_charges_e": {"O118": -1.22, "Ru127": 1.46}, "gap_eV": {"r²SCAN+rVV10": 2.64, "HSE06-D3(BJ)": 3.85}, "band_edges_from_the_vacuum_eV": {"r²SCAN+rVV10": {"highest_filled": -4.55, "lowest_empty": -1.91}, "HSE06-D3(BJ)": {"highest_filled": -5.41, "lowest_empty": -1.56}}, "dipole_e_Å": 0.29, "other_bonds_since_the_reactants": "Zr100–O157 formed"}, {"state": "the settled product", "bonded_neighbours_Å": {"O118": "H126 0.96, Ru127 2.08, Zr98 2.15", "Ru127": "C156 1.80, O144 2.04, O130 2.04, O118 2.08, O134 2.15, O148 2.21"}, "bader_charges_e": {"O118": -1.19, "Ru127": 1.4}, "gap_eV": {"r²SCAN+rVV10": 2.26, "HSE06-D3(BJ)": 3.48}, "dipole_e_Å": 0.23}]}], "other_sorts_that_were_searched": [{"sort": "exchange of its acac with the face's O–H", "equation": "O–H* + Ru(acac)₂(CO)₂ → O–Ru(acac)(CO)₂* + Hacac", "outcome": "The potential ranked it behind those above, so DFT didn't follow it."}], "rates": {"about": "Rates are by transition-state theory, from each named method's energies on r²SCAN+rVV10's structures, with a value for each temperature. The spread is the range of the methods' logarithms. rev-vdW-DF2 and optB88-vdW are close kin, so their agreement shows little. Gases are ideal, with their translation, rigid rotation, symmetry number and spin. Calculated vibrations are r²SCAN+rVV10's harmonic ones, of the whole molecule and of the surface's light atoms that it engages. A small imaginary one counts as real, and any under 50 cm⁻¹ is raised to that. Estimated vibrations come from a rule of ours, which turns a gas's rigid motions into soft vibrations and is fitted to calculated ones, so their prefactors are only typical ones. On 919 calculated states, most of them outside that fit, it misses the free energy's thermal part by 12% on average (about 13-fold in a rate at 280 °C), and by far more with bulky ligands, so it's shifted to match a like calculated state where there is one. Every site is taken to cover 0.2 nm², to match the calculated one, to ignore its neighbours and to trap each molecule that strikes it while it's empty. Desorption follows from that by detailed balance. “At once” marks a constant over kT/h, about 10¹³ s⁻¹, where this theory fails and no spread is given. A reaction's rate is how fast an unreacted site is converted for good, if that were its only reaction. A product can fall back until its by-product leaves, or until a further step uses it up, which is assumed to take a second. Only the time that a site spends unreacted is counted, so a rate can exceed that step's. The rate includes the wait for a molecule, so it can't exceed the collisions, and methods that all reach that limit may still differ on the barrier. Tunnelling, other conformers and a weakly bound molecule's free gliding are left out, so the spread isn't the whole error. These are single steps on an ideal face, and not rates of growth.", "celsius": [150, 250, 350, 450], "gas_pressure_Pa": 10, "log10_collisions_with_a_site_per_second": [4.1, 4.1, 4.0, 4.0], "the_whole_molecule": {"vibrations": "calculated", "entropy_of_adsorption_J_per_mol_K_at_250_C_and_1_bar": -260, "desorption": {"log10_prefactor_per_second_at_250_C": 21.4, "log10_rate_constant_per_second": {"r²SCAN+rVV10": [-2.7, 1.9, 5.0, 7.3], "rev-vdW-DF2": [2.9, 6.4, 8.8, 10.5], "optB88-vdW": [-2.6, 2.0, 5.1, 7.4], "HSE06-D3(BJ)": [-5.2, -0.1, 3.4, 5.8], "ωB97M-V": [-4.4, 0.6, 3.9, 6.3], "spread": [8.1, 6.5, 5.4, 4.7]}}, "log10_share_of_sites_taken_if_it_did_not_react": {"r²SCAN+rVV10": [0.0, 0.0, -1.0, -3.3], "rev-vdW-DF2": [0.0, -2.4, -4.8, -6.5], "optB88-vdW": [0.0, 0.0, -1.1, -3.3], "HSE06-D3(BJ)": [0.0, 0.0, -0.1, -1.8], "ωB97M-V": [0.0, 0.0, -0.2, -2.3], "spread": [0.0, 2.4, 4.7, 4.7]}}, "reactions": [{"equation": "Ru(acac)₂(CO)₂ → Ru(acac)(CO)₂* + acac*", "note": "By r²SCAN+rVV10 at 350 °C its product mostly falls back, so its rate rests on the assumed further step, and would be higher if that is quicker.", "vibrations": "calculated", "over_its_transition_state_from_the_bound_molecule": {"log10_prefactor_per_second_at_250_C": 14.0, "log10_rate_constant_per_second": {"r²SCAN+rVV10": [-3.0, 0.3, 2.5, 4.1], "rev-vdW-DF2": [-2.0, 1.0, 3.1, 4.6], "optB88-vdW": [-2.5, 0.7, 2.8, 4.4], "HSE06-D3(BJ)": [-0.9, 1.9, 3.9, 5.3], "ωB97M-V": [-2.1, 1.0, 3.1, 4.6], "spread": [2.1, 1.6, 1.4, 1.2]}}, "log10_reverse_rate_constant_per_second": {"r²SCAN+rVV10": [-4.3, -0.8, 1.5, 3.2], "rev-vdW-DF2": [-2.3, 0.8, 2.9, 4.4], "optB88-vdW": [-2.8, 0.4, 2.5, 4.1], "HSE06-D3(BJ)": [-3.0, 0.2, 2.4, 4.0], "ωB97M-V": [-4.2, -0.8, 1.6, 3.3], "spread": [2.0, 1.6, 1.4, 1.2]}, "log10_rate_of_first_reaching_its_product_per_site_per_second": {"r²SCAN+rVV10": [-3.0, 0.3, 1.5, 0.8], "rev-vdW-DF2": [-2.0, -1.3, -1.7, -1.9], "optB88-vdW": [-2.5, 0.7, 1.7, 1.0], "HSE06-D3(BJ)": [-0.9, 1.9, 3.6, 3.4], "ωB97M-V": [-2.1, 1.0, 2.8, 2.3], "spread": [2.1, 3.2, 5.3, 5.3]}, "log10_rate_per_site_per_second_if_it_were_the_only_reaction": {"r²SCAN+rVV10": [-3.0, 0.2, -0.1, -2.4], "rev-vdW-DF2": [-2.0, -2.1, -4.5, -6.3], "optB88-vdW": [-2.5, 0.2, -0.9, -3.1], "HSE06-D3(BJ)": [-0.9, 1.5, 1.4, -0.5], "ωB97M-V": [-2.1, 0.9, 1.3, -1.0], "spread": [2.1, 3.6, 5.9, 5.8]}}, {"equation": "Ru(acac)₂(CO)₂ → RuC₁₂H₁₄O₆*, with new covalent bonds", "vibrations": "calculated and estimated", "over_its_transition_state_from_the_bound_molecule": {"log10_prefactor_per_second_at_250_C": 14.0, "log10_rate_constant_per_second": {"r²SCAN+rVV10": [-18.3, -12.2, -8.0, -4.9], "rev-vdW-DF2": [-18.2, -12.0, -7.9, -4.8], "optB88-vdW": [-19.9, -13.4, -9.0, -5.8], "HSE06-D3(BJ)": [-17.7, -11.7, -7.5, -4.6], "ωB97M-V": [-18.8, -12.6, -8.3, -5.2], "spread": [2.2, 1.7, 1.5, 1.2]}}, "log10_rate_per_site_per_second_if_it_were_the_only_reaction": {"r²SCAN+rVV10": [-18.3, -12.2, -9.0, -8.2], "rev-vdW-DF2": [-18.2, -14.4, -12.6, -11.4], "optB88-vdW": [-19.9, -13.4, -10.2, -9.2], "HSE06-D3(BJ)": [-17.7, -11.7, -7.6, -6.4], "ωB97M-V": [-18.8, -12.6, -8.5, -7.5], "spread": [2.2, 2.7, 5.0, 5.0]}}, {"equation": "Ru(acac)₂(CO)₂ → Ru(acac)₂(CO)* + CO", "vibrations": "calculated and estimated", "over_its_transition_state_from_the_bound_molecule": {"log10_prefactor_per_second_at_250_C": 14.0, "log10_rate_constant_per_second": {"rev-vdW-DF2": [-17.3, -11.3, -7.2, -4.3], "optB88-vdW": [-17.5, -11.5, -7.4, -4.4], "HSE06-D3(BJ)": [-17.6, -11.5, -7.4, -4.5], "ωB97M-V": [-15.7, -10.0, -6.2, -3.4]}}, "log10_rate_per_site_per_second_if_it_were_the_only_reaction": {"r²SCAN+rVV10": [-9.7, -8.7], "rev-vdW-DF2": [-17.3, -13.6, -12.0, -10.8], "optB88-vdW": [-17.5, -11.5, -8.5, -7.8], "HSE06-D3(BJ)": [-17.6, -11.5, -7.5, -6.3], "ωB97M-V": [-15.7, -10.0, -6.4, -5.6]}}]}, "notes_on_the_results": {"doubts": ["Every OH bridges two Zr, whereas half of those on the like face of HfO₂ are terminal, so the two differ in their sites as well as their cation.", "The bound molecule comes within 2.4 Å of its periodic image, so its energy includes that contact.", "The face has rearranged under the bound molecule, in that 1 of its Zr–O bonds parted. The binding includes that, and no barrier to it was searched for.", "The bound molecule has a bond far longer than in the gas (Ru–O, by 90%), so it's only loosely called whole. Its binding, and the barriers that count from it, are those of a molecule that has already opened or partly come apart.", "D3's coefficients for Ru switch near these structures, by a step of about 0.12 eV for each such atom, so HSE06-D3(BJ)'s values are less sure."]}, "run_times": ["placing of the adsorbate's starts, by geometry alone: 10 s on 4 vCPUs (Intel Xeon).", "relaxations with a learned potential, and not DFT, 2 runs (159 atoms): 4 to 71 s each on one shared H100.", "anneals by molecular dynamics, and relaxations with a learned potential, and not DFT, 5 runs (157 to 159 atoms): 49 to 60 s each on one shared H100.", "search for poses with the learned potential PET-MAD-S 1.6.0 and D3 (159 atoms): 3,687 s on 16 vCPUs (AMD EPYC).", "r²SCAN+rVV10 relaxation, with the learned potential PET-MAD choosing the steps, 20 runs (126 to 159 atoms): 37 to 313 s each on 16 vCPUs (AMD EPYC, Intel Xeon).", "r²SCAN+rVV10 single point, with a search for lower electronic states, 29 runs (126 to 159 atoms): 90 to 762 s each on 16 vCPUs (AMD EPYC, Intel Xeon).", "r²SCAN+rVV10 relaxation of a molecule in the DFT code, with the learned potential PET-MAD choosing the steps (33 atoms): 293 s on 16 vCPUs (AMD EPYC).", "r²SCAN+rVV10 single point of a molecule in the DFT code, with a search for lower electronic states (33 atoms): 55 s on 16 vCPUs (AMD EPYC).", "search for the step's paths with the learned potential PET-MAD and D3(BJ), 3 runs (159 atoms): 6,688 to 8,089 s each on 32 vCPUs (AMD EPYC).", "first guesses at the step's saddles with the learned potential PET-MAD and D3(BJ), 3 runs (159 atoms): 556 to 840 s each on 16 vCPUs (AMD EPYC, Intel Xeon).", "searches for saddles and their ends with a learned potential, and not DFT, 9 runs (159 atoms): 61 to 821 s each on one shared H100.", "turning groups about their bonds, with no energies, 3 runs: 3 to 4 s each on 4 vCPUs (Intel Xeon).", "checks of the proposed structures with the learned potential PET-MAD and D3(BJ), 3 runs (159 atoms): 611 to 962 s each on 8 vCPUs (Intel Xeon).", "r²SCAN+rVV10 search for saddles and their ends in the DFT code, with the learned potential PET-MAD choosing the steps, 2 runs (159 atoms): 1,184 to 13,166 s each on 32 vCPUs (AMD EPYC, Intel Xeon).", "search for the lowest product with the learned potential PET-MAD and D3(BJ) (159 atoms): 646 s on 16 vCPUs (Intel Xeon).", "r²SCAN+rVV10 search near a path's top in the DFT code, with the learned potential PET-MAD choosing the steps (159 atoms): 1,132 s on 16 vCPUs (AMD EPYC).", "rev-vdW-DF2 single point, with a search for lower electronic states, 6 runs (126 to 159 atoms): 57 to 254 s each on 16 vCPUs (AMD EPYC, Intel Xeon).", "optB88-vdW single point, with a search for lower electronic states, 6 runs (126 to 159 atoms): 43 to 198 s each on 16 vCPUs (AMD EPYC, Intel Xeon).", "HSE06-D3(BJ) single point, with a search for lower electronic states, 5 runs (157 to 159 atoms): 443 to 1,296 s each on 16 vCPUs (AMD EPYC, Intel Xeon).", "ωB97M-V single point, with a search for lower electronic states, 5 runs (157 to 159 atoms): 1,446 to 5,947 s each on 16 vCPUs (AMD EPYC, Intel Xeon).", "rev-vdW-DF2 single point of a molecule in the DFT code, with a search for lower electronic states (33 atoms): 26 s on 16 vCPUs (AMD EPYC).", "optB88-vdW single point of a molecule in the DFT code, with a search for lower electronic states (33 atoms): 89 s on 16 vCPUs (Intel Xeon).", "HSE06-D3(BJ) single point of a molecule in the DFT code, with a search for lower electronic states (33 atoms): 57 s on 16 vCPUs (AMD EPYC).", "ωB97M-V single point of a molecule in the DFT code, with a search for lower electronic states (33 atoms): 780 s on 16 vCPUs (Intel Xeon).", "HSE06-D3(BJ) single point, with a search for lower electronic states (126 atoms): 21 s on one H200.", "ωB97M-V single point, with a search for lower electronic states (126 atoms): 56 s on one H200.", "r²SCAN+rVV10 search for saddles and their ends in the DFT code, with the learned potential PET-MAD choosing the steps, 4 runs (159 atoms): 891 to 6,717 s each on 16 vCPUs (AMD EPYC, Intel Xeon).", "r²SCAN+rVV10 relaxation of a molecule in the DFT code, with the learned potential PET-MAD choosing the steps, 2 runs (2 atoms): 17 to 48 s each on 8 vCPUs (AMD EPYC, Intel Xeon).", "r²SCAN+rVV10 single point of a molecule in the DFT code, with a search for lower electronic states, 2 runs (2 atoms): 26 to 44 s each on 8 vCPUs (Intel Xeon).", "rev-vdW-DF2 single point of a molecule in the DFT code, with a search for lower electronic states, 2 runs (2 atoms): 16 to 17 s each on 8 vCPUs (AMD EPYC, Intel Xeon).", "optB88-vdW single point of a molecule in the DFT code, with a search for lower electronic states, 2 runs (2 atoms): 16 to 37 s each on 8 vCPUs (Intel Xeon).", "HSE06-D3(BJ) single point of a molecule in the DFT code, with a search for lower electronic states, 2 runs (2 atoms): 9 to 15 s each on 8 vCPUs (AMD EPYC, Intel Xeon).", "ωB97M-V single point of a molecule in the DFT code, with a search for lower electronic states, 2 runs (2 atoms): 41 to 91 s each on 8 vCPUs (Intel Xeon).", "rev-vdW-DF2 single points on 4 structures in the DFT code, with a search for lower electronic states, 2 runs (159 atoms): 252 to 283 s each on 16 vCPUs (AMD EPYC).", "optB88-vdW single points on 4 structures in the DFT code, with a search for lower electronic states, 2 runs (159 atoms): 312 to 978 s each on 16 vCPUs (AMD EPYC, Intel Xeon).", "HSE06-D3(BJ) single points on 4 structures in the DFT code, with a search for lower electronic states, 2 runs (159 atoms): 1,828 to 1,979 s each on 16 vCPUs (AMD EPYC).", "ωB97M-V single points on 4 structures in the DFT code, with a search for lower electronic states, 2 runs (159 atoms): 15,449 to 21,234 s each on 16 vCPUs (Intel Xeon).", "rev-vdW-DF2 single points on 5 structures in the DFT code, with a search for lower electronic states (159 atoms): 1,244 s on 16 vCPUs (Intel Xeon).", "optB88-vdW single points on 5 structures in the DFT code, with a search for lower electronic states (159 atoms): 768 s on 16 vCPUs (Intel Xeon).", "HSE06-D3(BJ) single points on 5 structures in the DFT code, with a search for lower electronic states (159 atoms): 2,859 s on 16 vCPUs (AMD EPYC).", "ωB97M-V single points on 5 structures in the DFT code, with a search for lower electronic states (159 atoms): 12,164 s on 16 vCPUs (AMD EPYC).", "r²SCAN+rVV10 force constants by finite differences in the DFT code, 19 runs (33 to 159 atoms): 150 to 2,552 s each on 16 vCPUs (AMD EPYC, Intel Xeon)."]}